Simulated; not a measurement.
{"material": "amorphous Si₈₁Al₁₂B₇ oxide", "family": "silicate glasses and oxynitrides", "design": {"base": "Si", "second": "Al", "second_percent": 12, "third": "B", "third_percent": 7, "fourth": null, "fourth_percent": 0, "nitrogen": 0}, "nominal_atomic_percent": {"Al": 4.13, "B": 2.41, "O": 65.58, "Si": 27.88}, "method": "One cell of this glass, which learned potentials quenched from the melt and DFT then relaxed. One cell's values scatter about the glass's. Springs kept the hot anions from pairing. So fast a quench leaves more disorder than a real glass has, and the composition may really crystallise or unmix. VASP then calculated the cells in r²SCAN+rVV10 at one k-point, without spin. A cell counts as relaxed if no force is over 0.15 eV/Å. A learned potential proposes how the ions follow a strain or a field, and directions in which it slides are pinned. That can leave one cell's modulus a fifth too high. The moduli are Voigt's averages, an upper bound. Neighbours are counted within 1.32 times the cation's usual distance to its three nearest anions, and their means are over the cations. The mean bond length averages each kind of bond's median. The formation energy is from the elements' crystals and molecules, whose runs had their own cutoff and k-meshes, with no correction. The electrons' responses are plain r²SCAN's. The spectrum is of independent electrons on a finer mesh, with the empty bands raised by HSE06's shift. Tauc's line is fitted where α is 30,000 to 200,000 per cm, and no gap is given where it ends well below the cells' lowest transitions. The index is at 633 nm, from ε∞ in a finite field, with that spectrum's dispersion.", "check_against_measurements": {"summary": "Against measurements on dense films and bulk glasses of oxides and oxynitrides, this method's mean error, and its root-mean-square error in a change, were: density 1% low and 5% (45 cases); Young's modulus 18% low and 21% (29 cases); index 1% high and 3% (34 cases); dielectric constant κ 3% low and 37% (76 cases); Tauc gap 13% low and 23% (31 cases, and 1 with no value). Over amorphous materials of all sorts, they were 1% high and 2% for 50 bond lengths, and 1% high and 13% for 53 coordination numbers. No formation energy or thermal conductivity was compared.", "properties": {"density": {"bar": "met", "least_change_taken_as_resolved": "12%"}, "Young's modulus": {"bar": "missed, with an error in a change of 21% (23% among films), against a bar of 11% and 64% for predicting no change", "least_change_taken_as_resolved": "26%"}, "refractive index": {"bar": "missed, with an error in a change of 4.1% among films, against a bar of 3.5% and 19% for predicting no change", "least_change_taken_as_resolved": "7%"}, "dielectric constant κ": {"bar": "missed, with an error in a change of 37% (45% among films), against a bar of 15% and 90% for predicting no change", "least_change_taken_as_resolved": "57%"}, "Tauc gap": {"bar": "missed, with an error in a change of 23%, against a bar of 9% and 39% for predicting no change", "least_change_taken_as_resolved": "26%"}, "mean bond length": {"bar": "missed, with an error in a change of 2.7% among films, against a bar of 2% and 22% for predicting no change", "least_change_taken_as_resolved": "4%"}, "mean coordination number": {"bar": "missed, with an error in a change of 13% (15% among films), against a bar of 10% and 69% for predicting no change", "least_change_taken_as_resolved": "17%"}}}, "atoms_in_the_cell": {"Al": 4, "B": 2, "O": 65, "Si": 28}, "density_g_per_cm3": 2.101, "youngs_modulus_gpa": 54.949, "mean_coordination": 3.912, "mean_bond_length_angstrom": 1.616, "formation_energy_ev_per_atom": -2.953, "static_dielectric_constant": 3.746, "refractive_index": 1.446, "tauc_gap_ev": 7.376, "bulk_modulus_gpa": 31.415, "shear_modulus_gpa": 22.735, "electronic_dielectric_constant": 2.069, "hse06_gap_between_levels_at_gamma_ev": 6.453, "failures": [], "structure_from_the_learned_potential": {"cubic_cell_side_angstrom": 11.582, "positions_angstrom": {"Al": [[2.765, 8.772, 3.118], [5.597, 2.186, 2.96], [8.164, 9.61, 11.503], [8.185, 2.302, 10.726]], "B": [[0.912, 4.8, 3.585], [7.543, 3.087, 7.78]], "O": [[7.362, 2.018, 6.977], [8.014, 6.911, 7.555], [1.766, 8.224, 10.995], [3.766, 8.161, 4.344], [5.278, 9.463, 6.096], [10.863, 1.141, 6.399], [8.852, 6.38, 5.252], [6.113, 3.473, 2.022], [9.51, 10.473, 0.553], [0.933, 10.773, 10.478], [2.084, 7.721, 1.993], [7.84, 10.951, 3.141], [9.635, 9.491, 8.429], [6.886, 5.809, 1.028], [6.659, 1.911, 4.291], [6.552, 5.569, 9.301], [5.545, 0.44, 6.06], [0.179, 0.953, 8.708], [11.368, 8.639, 1.0], [5.513, 5.693, 6.911], [3.079, 4.663, 6.608], [1.672, 1.426, 2.8], [7.213, 2.994, 9.204], [11.445, 5.303, 2.883], [4.939, 11.048, 8.338], [8.308, 8.91, 4.802], [0.885, 1.938, 10.955], [0.538, 6.181, 0.5], [7.696, 10.232, 9.968], [0.602, 8.786, 8.709], [9.564, 11.12, 5.049], [5.674, 0.512, 1.93], [10.535, 7.764, 6.799], [3.981, 2.356, 3.425], [0.55, 11.388, 4.45], [7.034, 1.094, 11.224], [11.347, 4.091, 9.689], [9.134, 0.424, 8.456], [4.676, 11.361, 10.951], [0.71, 3.812, 7.254], [9.878, 2.067, 10.607], [2.76, 0.741, 9.46], [4.743, 3.803, 8.563], [2.438, 10.424, 2.973], [8.129, 7.179, 2.837], [11.504, 10.176, 6.632], [7.648, 4.337, 7.271], [5.558, 9.678, 3.383], [2.027, 2.669, 5.191], [8.022, 3.649, 0.171], [8.176, 7.963, 0.312], [9.576, 5.865, 1.132], [11.141, 3.766, 0.711], [10.07, 9.558, 2.981], [5.523, 3.979, 11.145], [7.313, 10.458, 7.392], [5.161, 3.125, 6.091], [9.9, 2.847, 7.974], [0.986, 5.055, 4.942], [6.629, 10.262, 0.867], [10.192, 5.37, 7.51], [6.297, 7.415, 4.701], [1.859, 4.01, 2.979], [0.169, 11.156, 1.811], [3.061, 9.732, 9.429]], "Si": [[4.593, 4.325, 7.001], [11.183, 2.966, 10.898], [8.21, 6.706, 1.284], [5.244, 8.654, 4.694], [1.546, 9.367, 9.897], [6.663, 4.234, 0.764], [1.055, 7.68, 0.755], [6.201, 1.898, 5.811], [8.961, 10.118, 3.981], [8.416, 10.543, 8.579], [10.671, 9.99, 1.523], [11.051, 5.261, 1.299], [9.437, 6.589, 6.769], [1.187, 0.72, 9.94], [5.969, 0.125, 0.235], [1.7, 4.037, 6.004], [6.927, 5.741, 7.73], [10.391, 1.296, 7.937], [6.423, 10.676, 2.499], [10.957, 4.091, 8.115], [7.903, 7.393, 4.392], [5.775, 10.728, 6.987], [1.228, 11.487, 2.986], [5.925, 4.104, 9.62], [3.868, 11.131, 9.524], [11.056, 11.346, 5.61], [10.979, 9.056, 7.661], [2.436, 2.605, 3.594]]}}, "structure_relaxed_by_dft": {"cubic_cell_side_angstrom": 11.562, "positions_angstrom": {"Al": [[2.75, 8.747, 3.114], [5.592, 2.179, 2.958], [8.138, 9.599, 11.472], [8.176, 2.298, 10.7]], "B": [[0.896, 4.797, 3.592], [7.565, 3.085, 7.761]], "O": [[7.378, 2.024, 6.947], [8.004, 6.919, 7.535], [1.765, 8.203, 10.986], [3.741, 8.133, 4.343], [5.257, 9.447, 6.087], [10.869, 1.165, 6.374], [8.841, 6.362, 5.235], [6.126, 3.452, 2.015], [9.476, 10.467, 0.548], [0.933, 10.751, 10.462], [2.034, 7.7, 2.015], [7.82, 10.926, 3.146], [9.618, 9.456, 8.431], [6.855, 5.804, 1.032], [6.667, 1.896, 4.273], [6.559, 5.556, 9.294], [5.539, 0.447, 6.048], [0.182, 0.966, 8.693], [11.32, 8.621, 0.971], [5.504, 5.697, 6.904], [3.073, 4.648, 6.598], [1.676, 1.422, 2.792], [7.219, 2.982, 9.185], [11.409, 5.304, 2.889], [4.947, 11.037, 8.329], [8.303, 8.892, 4.81], [0.893, 1.933, 10.947], [0.517, 6.16, 0.497], [7.667, 10.227, 9.942], [0.61, 8.765, 8.695], [9.559, 11.115, 5.04], [5.662, 0.514, 1.933], [10.529, 7.758, 6.772], [3.978, 2.369, 3.421], [0.567, 11.34, 4.435], [7.018, 1.104, 11.213], [11.311, 4.078, 9.689], [9.129, 0.412, 8.418], [4.661, 11.343, 10.943], [0.698, 3.792, 7.254], [9.865, 2.04, 10.598], [2.757, 0.737, 9.433], [4.75, 3.789, 8.539], [2.457, 10.402, 2.938], [8.104, 7.201, 2.821], [11.477, 10.182, 6.641], [7.646, 4.343, 7.263], [5.539, 9.651, 3.379], [2.012, 2.657, 5.187], [8.013, 3.662, 0.143], [8.158, 7.95, 0.29], [9.539, 5.847, 1.135], [11.105, 3.744, 0.733], [10.051, 9.54, 2.973], [5.511, 3.96, 11.122], [7.31, 10.431, 7.359], [5.172, 3.132, 6.062], [9.863, 2.847, 7.962], [0.972, 5.045, 4.951], [6.62, 10.246, 0.868], [10.17, 5.375, 7.521], [6.283, 7.396, 4.698], [1.844, 4.007, 2.982], [0.173, 11.132, 1.799], [3.07, 9.706, 9.419]], "Si": [[4.593, 4.321, 6.982], [11.161, 2.949, 10.897], [8.182, 6.702, 1.276], [5.222, 8.627, 4.694], [1.553, 9.344, 9.883], [6.652, 4.227, 0.756], [1.032, 7.66, 0.754], [6.208, 1.9, 5.794], [8.95, 10.102, 3.983], [8.403, 10.518, 8.553], [10.642, 9.975, 1.51], [11.014, 5.246, 1.307], [9.427, 6.585, 6.751], [1.189, 0.719, 9.924], [5.957, 0.13, 0.239], [1.69, 4.024, 6.007], [6.92, 5.745, 7.721], [10.379, 1.299, 7.91], [6.405, 10.655, 2.503], [10.928, 4.088, 8.113], [7.888, 7.38, 4.383], [5.769, 10.712, 6.971], [1.237, 11.46, 2.969], [5.928, 4.089, 9.602], [3.868, 11.109, 9.506], [11.052, 11.341, 5.597], [10.964, 9.041, 7.652], [2.431, 2.605, 3.59]]}}, "run_times": ["melt and quench on the learned potential PET-MAD-S 1.6 (with VASP's single points, to correct its pressure), 6 runs (99 to 101 atoms): 3,811 to 6,598 s each on 4 vCPUs (AMD EPYC, Intel Xeon).", "r²SCAN+rVV10 relaxation in VASP, 6 runs (99 to 101 atoms): 243 to 999 s each on 16 vCPUs (AMD EPYC, Intel Xeon).", "r²SCAN response to a field in VASP, 4 runs (99 to 101 atoms): 670 to 1,862 s each on 16 vCPUs (AMD EPYC, Intel Xeon).", "r²SCAN response to a field in VASP (again, by damped steps, as the Born charges had missed their sum rule), 4 runs (99 to 101 atoms): 1,268 to 2,323 s each on 16 vCPUs (AMD EPYC, Intel Xeon).", "r²SCAN+rVV10 force constants in VASP, 4 runs (99 to 101 atoms): 435 to 704 s each on 16 vCPUs (AMD EPYC, Intel Xeon).", "r²SCAN+rVV10 elastic constants in VASP, 6 runs (99 to 101 atoms): 517 to 1,344 s each on 16 vCPUs (AMD EPYC, Intel Xeon).", "HSE06 levels in VASP, 4 runs (99 to 101 atoms): 112 to 193 s each on 16 vCPUs (AMD EPYC, Intel Xeon).", "r²SCAN optical spectrum in VASP, 4 runs (99 to 101 atoms): 332 to 745 s each on 16 vCPUs (AMD EPYC, Intel Xeon)."]}